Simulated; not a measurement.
{"formula": "C10H11CdNO8", "space_group": "P-1", "property": "effective masses", "method": {"name": "r²SCAN+rVV10 without spin–orbit coupling or phonons, as the bare bands' conductivity masses, averaged over each edge's carriers at 300 K", "program": "The DFT code and BoltzTraP2 26.3.1"}, "notes": ["A carrier's mass is the harmonic mean over directions.", "The distance to the next band is the least at one k-point, among the states within 0.1 eV of the edge.", "A density-of-states mass gives the effective density of states at 300 K, and can lie under the conductivity mass where a band isn't parabolic.", "Values are capped at 50 mₑ. A heavier mass is only rough, and the interpolation's noise can make it far too light.", "Coordinates of k are in the reciprocal axes of the conventional cell.", "The remaining notes are on the crystal's structure and ground state.", "The gap in r²SCAN+rVV10 is typically 20 to 30% too narrow, by our tests."], "caution": "Some of these results are doubtful; see the notes after them.", "structure": {"cell": {"a": 7.086, "b": 8.455, "c": 10.92, "alpha": 102.13, "beta": 96.01, "gamma": 114.18}, "sites": [["N", "2i", 0.1026, 0.425, 0.1721], ["H", "2i", 0.0338, 0.6665, 0.8922], ["H", "2i", -0.003, 0.6194, 0.1428], ["H", "2i", 0.0334, 0.0713, 0.8566], ["H", "2i", 0.0758, 0.2779, 0.619], ["H", "2i", 0.1891, 0.8612, 0.7831], ["H", "2i", 0.2319, 0.7063, 0.2581], ["H", "2i", 0.2458, 0.1592, 0.8076], ["H", "2i", 0.2556, 0.973, 0.1048], ["H", "2i", 0.3182, 0.1276, 0.2367], ["H", "2i", 0.3684, 0.6359, 0.3979], ["H", "2i", 0.371, 0.1025, 0.4513], ["Cd", "2i", 0.36, 0.3279, 0.0819], ["C", "2i", 0.0666, 0.7702, 0.6989], ["C", "2i", 0.0726, 0.8118, 0.5821], ["C", "2i", 0.0784, 0.3081, 0.5276], ["C", "2i", 0.092, 0.3907, 0.2932], ["C", "2i", 0.1446, 0.6082, 0.1653], ["C", "2i", 0.2346, 0.47, 0.5197], ["C", "2i", 0.2444, 0.9827, 0.5756], ["C", "2i", 0.2426, 0.5111, 0.403], ["C", "2i", 0.2805, 0.6701, 0.07], ["C", "2i", 0.3931, 0.6006, 0.6381], ["O", "2i", 0.1721, 0.1769, 0.8765], ["O", "2i", 0.2241, 0.0729, 0.1481], ["O", "2i", 0.2665, 0.9833, 0.457], ["O", "2i", 0.2863, 0.8013, 0.032], ["O", "2i", 0.3549, 0.1105, 0.6696], ["O", "2i", 0.383, 0.584, 0.032], ["O", "2i", 0.3904, 0.5483, 0.738], ["O", "2i", 0.481, 0.2446, 0.3679]], "relaxed_in": "r²SCAN+rVV10", "starting_structure": "a measured one from the Crystallography Open Database"}, "values": {"electron_mass_mₑ": 4.9, "electron_masses_by_direction_mₑ": {"at 13° from [110]": 2.2, "at 2° from [1−10]": 6.8, "normal to the ab plane": "over 50"}, "electron_density_of_states_mass_mₑ": 5.5, "effective_density_of_conduction_states_at_300_K_per_cm3": 3.2e+20, "conduction_bottom_at": "zone-boundary point k = (0.5, 0, 0)", "distance_to_the_next_conduction_band_eV": 0.12, "hole_mass_mₑ": 18, "hole_masses_by_direction_mₑ": {"at 18° from c": 8.0, "at 11° from [1−10]": 32, "at 27° from [110]": "over 50"}, "hole_density_of_states_mass_mₑ": 15, "effective_density_of_valence_states_at_300_K_per_cm3": 1.4e+21, "valence_top_at": "near k = (0.22, −0.07, 0.33)", "distance_to_the_next_valence_band_eV": 0.26}, "ground_state": {"method": "r²SCAN+rVV10", "program": "dft", "energy_above_hull_meV_per_atom": 134, "magnetic_order": "none"}, "notes_on_the_results": {"notes": ["Electrons, whose edge lies at the zone-boundary point k = (0.5, 0, 0): 2.20 mₑ at 13° from [110], 6.77 at 2° from [1−10] and 230 normal to the ab plane, with a harmonic mean of 4.94. Their density-of-states mass, with all bands and valleys, is 5.46 mₑ. At the edge's own wavevector, the next band lies 0.36 eV higher. Among the states within 0.1 eV of the edge, that vertical distance falls to about 0.12 eV.", "Holes, whose edge lies at a point near k = (0.22, −0.07, 0.33): 8.00 mₑ at 18° from c, 32.3 at 11° from [1−10] and 85 at 27° from [110], with a harmonic mean of 17.9. Their density-of-states mass, with all bands and valleys, is 14.5 mₑ. At the edge's own wavevector, the next band lies 0.44 eV lower. Among the states within 0.1 eV of the edge, that vertical distance falls to about 0.26 eV."], "on_the_method": {"known_error": "We have no test on bands as narrow as its electrons' and holes', whose masses depend strongly on the functional, and whose real carriers often hop as small polarons."}}, "run_times": {"this_property": ["r²SCAN+rVV10 single point with band energies, 6 runs (62 atoms, 24 k-points): from 11 s (bands at 1 k-point) to 54 s (bands at 320 k-points) on 16 vCPUs (AMD EPYC), summing to 3.5 min.", "BoltzTraP2, band interpolation and Boltzmann transport (62 atoms, 4 bands, 375 irreducible k-points): 4 s on 4 vCPUs (Intel Xeon).", "Together these used 55 vCPU-minutes."]}}